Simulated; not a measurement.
{"formula": "MgInTe2", "space_group": "R-3m", "property": "orbital make-up of the electronic states", "method": {"name": "r²SCAN+rVV10, with Löwdin's projections of the states", "program": "our DFT code", "known_error": "In our tests on 61 crystals, our DFT code and VASP agreed within 0.05 eV on a centre and 1 point on a share nine times in ten, but another choice of orbitals often changes a share by 10 to 60% of itself, and typically moves a centre by 0.1 eV, or by 0.3 for an early metal's d and 0.7 for a metal's p."}, "notes": ["Our DFT code projects the states on free atoms' orbitals, made orthogonal by Löwdin's method, and our own script averages over energy, so counts and shares are approximate.", "A shell's centre is the mean energy of the middle 80% of its filled states, over all its element's atoms, and its marks are the means around their 10% and 90% points. Its count includes its share of the bonds, so a formally empty shell has one too.", "Energies are from the Fermi level, and states are counted down to −17 eV. A shell may have gaps between its marks, so its centre is a mean and needn't be a level. Weight in a distant band can pull a mark far out, and the centre too.", "Densities of states are of both spins, and are converged to about 5%, except beside narrow peaks and in dips. Those at the Fermi level are averaged over about 0.1 eV, so beside a steep edge they take in its tail.", "The rest of the states lies in shells that aren't named, such as most elements' outer s, or in no orbital, as between the atoms. Most metals' empty p shells aren't projected on, so their neighbours' counts and shares take in part of that weight.", "These states are calculated without spin–orbit coupling, which would split In 5p and Te 5p."], "structure": {"cell": {"a": 4.269, "c": 21.287}, "sites": [["Mg", "3a", 0, 0, 0], ["In", "3b", 0, 0, 0.5], ["Te", "6c", 0, 0, 0.2552]], "relaxed_in": "r²SCAN+rVV10", "starting_structure": "a calculated one from the Alexandria database"}, "values": {"filled_shells": {"In 5s": {"electrons_per_atom": 1.5, "centre_eV": -4.56, "lower_mark_eV": -8.3, "upper_mark_eV": -0.4}, "In 5p": {"electrons_per_atom": 1.5, "centre_eV": null, "lower_mark_eV": null, "upper_mark_eV": -2.0}, "Te 5s": {"electrons_per_atom": 1.8, "centre_eV": -11.47, "lower_mark_eV": -12.2, "upper_mark_eV": -8.7}, "Te 5p": {"electrons_per_atom": 4.8, "centre_eV": -2.98, "lower_mark_eV": -5.5, "upper_mark_eV": -1.3}}, "states_at_the_fermi_level_per_eV_per_atom": 0.25, "mean_states_per_eV_per_atom_in_ranges_from_the_fermi_level": {"−1.5 to 0 eV": 0.31, "−0.3 to 0 eV": 0.25, "0 to 0.3 eV": 0.27, "0 to 1.5 eV": 0.18}, "shares_at_the_fermi_level_percent": {"Te 5p": 46, "In 5s": 38, "In 5p": 4, "Te 5s": 1, "the rest": 11}, "states_at_the_fermi_level_per_eV_per_atom_of_its_element": {"In 5s": 0.38, "In 5p": 0.043, "Te 5s": 0.007, "Te 5p": 0.23}}, "ground_state": {"method": "r²SCAN+rVV10", "program": "our DFT code", "energy_above_hull_meV_per_atom": 76, "magnetic_order": "none"}, "notes_on_the_results": {"notes": ["Part of In 5p lies far down, among the s bands, which pull its lower mark down to −11.7 eV, and can pull its centre too, which comes out at −5.47 eV, so neither is given as a value.", "Within 1.5 eV of the Fermi level the density of states, per eV and atom and averaged over about 0.1 eV, is highest (0.73) at the lower end of that range. Within 1.5 eV of the Fermi level it is lowest (0.049) at +1.15 eV."]}, "run_times": {"this_property": ["Our DFT code, r²SCAN+rVV10 single point with density of states (4 atoms, 10×10×10 k-mesh, 18×18×18 k-mesh for the density of states): 11 s on 16 vCPUs (AMD EPYC)."]}}